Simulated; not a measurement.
{"material": "amorphous Ge₄₂P₈Se₃₁Te₁₉", "nominal_atomic_percent": {"Ge": 42.0, "P": 8.0, "Se": 31.0, "Te": 19.0}, "how_its_cells_were_made": "A learned potential (a NEP) cooled 6 melts of about 100 atoms (starting temperature 1200 K) at 0.7 K/ps, under 0.3 GPa, and another, PET-MAD, annealed them. VASP, in r²SCAN+rVV10 without spin, then relaxed each glass's atoms and volume at 0 K. The melts were cooled under a load, which was chosen to bring six trial glasses near their measured densities. So fast a quench leaves more disorder than a real glass has, and the composition may really crystallise or unmix.", "cell": "Number 3 of 6. One cell's values scatter about the glass's.", "atoms_in_the_cell": {"Ge": 42, "P": 8, "Se": 31, "Te": 19}, "structure": {"method": "A learned potential's quench, last relaxed in r²SCAN+rVV10 by our DFT code.", "cubic_cell_side_angstrom": 14.191, "positions_angstrom": {"Ge": [[8.92, 4.71, 7.62], [12.32, 7.56, 2.06], [1.25, 9.17, 10.28], [6.38, 9.47, 11.01], [0.44, 13.07, 9.88], [11.75, 4.0, 4.14], [6.47, 0.7, 11.1], [8.01, 9.79, 5.77], [7.92, 12.56, 7.04], [14.18, 10.7, 7.45], [5.08, 7.37, 0.53], [8.82, 6.74, 10.65], [4.63, 8.18, 12.36], [12.19, 3.9, 0.08], [5.8, 11.72, 9.89], [5.83, 11.25, 3.39], [6.65, 3.47, 14.18], [2.15, 9.71, 0.46], [11.68, 14.15, 5.98], [1.47, 7.52, 6.88], [0.89, 1.38, 7.15], [12.46, 9.56, 13.56], [1.92, 3.49, 5.13], [1.07, 1.88, 1.67], [9.92, 12.08, 11.87], [5.53, 3.98, 6.37], [5.8, 4.79, 10.55], [12.41, 10.34, 4.16], [1.03, 7.03, 11.81], [12.82, 14.0, 12.96], [9.28, 2.62, 6.35], [10.94, 6.51, 4.98], [9.2, 7.85, 14.17], [13.72, 10.45, 11.65], [11.9, 4.96, 11.96], [3.61, 12.88, 1.89], [4.03, 9.89, 6.53], [11.96, 1.65, 2.85], [12.23, 12.73, 9.24], [7.34, 1.94, 9.05], [8.94, 4.37, 13.62], [7.72, 6.32, 3.16]], "P": [[0.41, 12.57, 12.12], [0.02, 8.81, 0.81], [7.57, 1.03, 6.74], [11.43, 5.21, 2.0], [8.35, 4.51, 9.89], [9.39, 5.67, 1.39], [10.67, 12.62, 7.4], [9.16, 8.02, 4.32]], "Se": [[2.83, 1.39, 5.74], [10.68, 13.98, 3.87], [0.3, 3.67, 6.88], [5.44, 11.59, 1.05], [8.04, 11.66, 4.07], [10.83, 2.0, 0.65], [6.2, 1.97, 5.18], [11.44, 0.17, 10.82], [3.32, 8.21, 1.9], [5.37, 2.81, 12.12], [3.42, 6.26, 11.54], [7.03, 5.8, 6.63], [7.06, 8.25, 1.59], [1.16, 1.12, 9.48], [13.81, 0.17, 2.3], [3.17, 10.08, 12.51], [7.55, 8.27, 9.31], [13.01, 7.85, 4.53], [0.31, 6.71, 14.17], [11.38, 1.95, 7.22], [14.04, 13.78, 5.98], [13.88, 8.38, 8.42], [4.27, 12.84, 4.2], [1.9, 11.5, 8.88], [9.3, 3.41, 4.14], [8.0, 12.65, 9.59], [7.55, 6.41, 12.72], [0.92, 3.87, 3.02], [4.68, 13.28, 11.33], [1.57, 11.78, 1.49], [11.61, 10.66, 10.3]], "Te": [[14.12, 4.93, 10.6], [5.48, 8.91, 4.55], [0.44, 3.14, 13.68], [8.01, 10.24, 12.85], [11.41, 11.92, 0.08], [10.93, 10.32, 6.48], [4.83, 2.96, 8.66], [10.42, 3.28, 10.57], [10.26, 9.44, 2.58], [8.4, 0.5, 12.92], [3.53, 1.19, 1.12], [3.74, 5.32, 5.11], [5.02, 12.25, 7.33], [11.11, 7.5, 11.87], [4.76, 4.83, 1.18], [10.91, 6.37, 7.64], [3.72, 8.2, 8.41], [6.9, 1.03, 0.97], [1.69, 9.92, 5.34]]}}, "density": {"method": "The volume that VASP's r²SCAN+rVV10 gave after the learned potential's quench.", "known_error": "It was about 4% under the measured density in 32 chalcogenide glasses and films.", "g_per_cm3": 4.75}, "thermal_conductivity": {"method": "Calculated by the harmonic theory of Allen and Feldman, in r²SCAN+rVV10 without spin, by our plane-wave PAW DFT code. That relaxed the cell's atoms again at its volume, to 0.003 eV/Å, and found its force constants by perturbation theory, at 300 eV and Γ. They were interpolated to 4×4×4 wavevectors. The long-ranged forces of the Born charges are left out in this cell, where the filled and empty levels at that k-point, which may be a defect's, lie within 0.5 eV, and the levels there are smeared by 0.05 eV. A mode's diffusivity sums its couplings to the others by the heat flux, and we gave that sum's delta function a Gaussian's standard deviation of 0.41 meV, which is four spacings of the lower half of the modes. The modes have Bose–Einstein statistics, and the structure is frozen at every temperature. Anharmonicity, the long free paths of sound waves, any electrons' heat and a film's interfaces are left out.", "known_error": "It usually reads low, and it failed its check on changes. For about 35 chalcogenide glasses and films at room temperature, it gave a median of about 0.75 of the measured value, and 0.6 to 1.15 for eight in ten. Most bulk selenides read about 0.7, as did Ge₂Sb₂Te₅, the best-measured film, while one laboratory's films and two Te-rich glasses mostly read high. It followed the changes among bulk Ge–Ga–Se glasses, but among like tellurides it did worse than assuming none. Other temperatures are unchecked, and many such glasses soften or crystallise below 600 K.", "at_300_k_w_per_m_k": 0.16, "along_x_y_and_z_at_300_k_w_per_m_k": [0.163, 0.157, 0.16], "by_temperature_w_per_m_k": {"100 K": 0.145, "150 K": 0.153, "200 K": 0.157, "250 K": 0.159, "300 K": 0.16, "400 K": 0.161, "500 K": 0.161, "600 K": 0.162}}, "run_times": ["r²SCAN+rVV10 relaxation, perturbation theory and Allen–Feldman sums in our DFT code (100 atoms): 840 s on 16 vCPUs (AMD EPYC)."]}